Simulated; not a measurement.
{"formula": "Mg6RhGa2", "space_group": "P-62m", "property": "electric field gradients and quadrupole couplings", "method": {"name": "r²SCAN", "program": "dft", "known_error": "In our tests on 74 crystals, 83 quadrupole couplings of various elements lay typically 10% from the measured ones, and within 25% four times in five, though small ones can be far off."}, "notes": ["The gradients are for atoms at rest. Vzz is the tensor's principal value of largest size. A coupling is the size of eQVzz/h, for the isotope's tabulated quadrupole moment Q (Stone, IAEA, INDC(NDS)-0833, 2021). A site's number counts its element's sites in the structure's order."], "caution": "Some of these results are doubtful; see the notes after them.", "values": {"sites": {"Mg1": {"Vzz_1e21_V_per_m2": -0.57, "asymmetry": 0.55, "isotope": "25Mg", "quadrupole_coupling_size_MHz": 2.72, "highest_NQR_line_MHz": 0.776}, "Mg2": {"Vzz_1e21_V_per_m2": 0.82, "asymmetry": 0.92, "isotope": "25Mg", "quadrupole_coupling_size_MHz": 3.93, "highest_NQR_line_MHz": 1.05}, "Rh": {"Vzz_1e21_V_per_m2": null}, "Ga": {"Vzz_1e21_V_per_m2": 7.31, "asymmetry": 0.0, "Vzz_axis": "along c (towards a neighbouring Ga)", "isotope": "69Ga", "quadrupole_coupling_size_MHz": 30.2, "highest_NQR_line_MHz": 15.1}}}, "structure": {"cell": {"a": 7.824, "c": 3.182}, "sites": [["Mg", "3f", 0.3707, 0, 0], ["Mg", "3g", 0.7311, 0, 0.5], ["Rh", "1a", 0, 0, 0], ["Ga", "2d", "1/3", "2/3", 0.5]], "relaxed_in": "r²SCAN", "starting_structure": "a guess, made by putting other elements into a known structure and scaling its cell"}, "ground_state": {"method": "r²SCAN", "program": "dft", "energy_above_hull_meV_per_atom": 34, "magnetic_order": "none"}, "notes_on_the_results": {"notes": ["In 10²¹ V/m², Vzz comes out as −0.43 (asymmetry 0.00) at Rh. That isn't given as a value, since it changes much with the k-points.", "By Löwdin's projections, Ga's p orbital along the axis of Vzz holds 0.83 electrons, and the two across it 1.24 each on average. These counts move charge from anions to cations, so they compare only between sites with like neighbours, and to about 0.03 electron. In our tests such counts followed large changes of a gradient, but not always those of about 10%.", "At Mg1 and Mg2, a coarser mesh of k-points may change the gradient by up to a quarter, or by 0.04 × 10²¹ V/m² where it is small.", "Where the asymmetry is near 1, Vzz's sign and axis say little."]}, "run_times": {"this_property": ["r²SCAN single point with electric field gradients (9 atoms, 3,146 k-points): 18 s on 16 vCPUs (AMD EPYC).", "r²SCAN single point with electric field gradients (9 atoms, 1,280 k-points): 35 s on 4 vCPUs (AMD EPYC).", "r²SCAN single point (9 atoms, 784 k-points): 26 s on 4 vCPUs (AMD EPYC).", "Together these used 8.9 vCPU-minutes."]}}